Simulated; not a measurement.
{"property": "capture of carriers at a defect's level", "host": "α-quartz SiO₂", "formula": "SiO2", "space_group": "P3_221", "defect": "Ga on a site of Si next to an interstitial K", "symbol": "Ga_Si–K_i", "level": "(+1/0)", "method": "Every value is calculated by DFT, and not measured, in our plane-wave PAW DFT code. Each is under its method's name: the screened hybrid HSE06; DD-r²SCAN, which is r²SCAN with a share of 1/ε∞ = 0.417 of unscreened exact exchange; the middle-range hybrid HISS; or plain r²SCAN, whose gap is too narrow. The cell has 144 sites, on r²SCAN's lattice, with one mean-value k-point and smooth cutoffs centred on 510 eV (HSE06 and HISS) and 540 eV (DD-r²SCAN and r²SCAN). Each charge's start came from a search of many sites, shapes and spins in r²SCAN and HSE06, on an earlier build, or from further HSE06 relaxations that bettered it. HSE06 relaxed those starts. To find two states that a downhill path joins, one charge's structure is then given the other charge and relaxed. Each method relaxed both states at those spins, and followed each along the line through the minima, with closed shells kept unpolarised. Lower electronic states were searched for at both minima's structures, and not at the other points. The points take a looser SCF tolerance than the default, which moved a test's energy by under 0.2 meV. Where the carrier leaves its orbital on the defect, the difference of the two curves is extended as a straight line. Levels have Kumagai and Oba's correction (Phys. Rev. B 89, 195205), and count from that method's own band edges. The ions beyond the cell are added, as a second vibration that a point charge displaces, to the relaxation energies, Huang–Rhys factors, light, barriers and cross-sections. Cross-sections follow Alkauskas, Yan and Van de Walle (Phys. Rev. B 90, 075202), on each method's anharmonic curves. All take HSE06's electron–phonon coupling with the bands within 26 meV of the edge, uncorrected for the cell's charge, and a point charge's Sommerfeld factor at HSE06's harmonic mean mass. That analysis is by our own code. There is no spin–orbit coupling, dispersion term, vibrational entropy or narrowing of the gap by vibrations.", "lab_check": {"result": "This kind missed most of the marks that were set before it was compared with measurements. Only its levels passed. The figures are HSE06's, mostly for Si, Ge and GaN, and no gate oxide or silicon nitride was checked.", "levels": "Passed in HSE06 and DD-r²SCAN, and missed in the other two. 55 of 57 were found, and missed by 0.13 eV on average (10% of the gap), and by up to 0.67. DD-r²SCAN's missed by 0.13, HISS's by 0.18 and r²SCAN's by 0.28. Differences within a host missed by 0.14 eV, which is 90% of their mean size, though those over 0.2 eV had the right sign in 93% of pairs. The only three in oxides (Ga₂O₃ and ZnO) were all about 0.4 eV too shallow (34 to 71% of their depth). HSE06's gaps of GaN and AlN are 8% too narrow, and the other hybrids' 5 to 16% too wide. Oxides' gaps may be further off.", "relaxation_energies": "Missed. 20 were too large by 0.17 eV on average (53% of the measured mean), as an offset and not a factor, and the other hybrids' were larger still. In GaN about 0.07 eV of that comes from how the measured ones are defined. Changes within a host were good to 28%, and those over 0.1 eV had the right sign in 96% of pairs. Ten phonon energies were 37% too low, largely as they leave out the ions beyond the cell.", "light": "Missed. All 16 energies were too low, by 0.45 eV on average (17%; DD-r²SCAN's missed by 12% and HISS's by 11%) and by up to 1.3 in ZnO, though changes over 0.2 eV within a host all had the right sign. Ten widths in GaN were within 11% on average, but their order was unreliable.", "cross_sections": "Missed badly. 30 of 44 got a value. The 16 that release under three times their relaxation energy were off by a median factor of 10, and by up to 10⁵. The other 14 were off by a median factor of about 6,000, and by up to 10¹⁰ or more, nearly all too low, as were all 7 at attractive centres.", "barriers": "Missed. The cross-sections' own had a value for only 11, which missed by 0.02 eV on average, or as much as their size. Of the 16 classical barriers on the curves, 8 were under 0.1 eV, and the rest were 0.12 to 2.3 eV. So a high barrier or a small cross-section here doesn't show that the real capture is slow."}, "known_error": "A random sample, of 69 levels of 25 defects, was repeated in HSE06 in a cell about twice as large, at one k-point. In gaps over 2 eV the levels moved by 0.3% of the gap on average, the relaxation energies by 1.5% of their mean and the barriers by 5% of theirs. In narrower gaps those were 1.3%, 7% and 27%, the last mostly in a few cases. Cross-sections typically moved under twofold, but at worst by over 10⁵ (in Ge). By the later, fuller set of those repeats, about one in nine distances between the minima, and one in seven Huang–Rhys factors, moved by 10% or more. Searching 26 crossings in all coordinates changed their barriers by about 20% of their mean, and lowered 5 by over 0.1 eV. In a small cell, VASP's HSE06 repeated 172 sums of the two relaxation energies to 0.3% of their mean in the wider gaps, and to 0.5% in the narrower. In one more it ended in another electronic state, and was 55% higher. A barrier that rests on an extended curve is rough. Searching 61 defects again, with three times the random moves, found a lower state at 7 of their 183 stable charges (4%).", "definitions": "Q is the mass-weighted distance along the straight line from the higher charge's minimum (x = 0) to the lower's (x = 1). A charge's relaxation energy is its energy at the other's structure above its own minimum. Its phonon energy is from the cell's curvature along Q about that minimum, and its Huang–Rhys factor counts the phonons in its relaxation. A barrier on the curves is the least classical energy at which the two states meet, with the carrier at its band's edge. Tunnelling or a crossing off the line can make a real activation energy far lower, and a repulsive centre's field adds to it. Marcus's is (released − λ)²/4λ, for the mean relaxation energy λ, where the two are within twofold. A capture is inverted if it releases more than the final charge's relaxation energy. Light's energies are vertical ones, between the level and that band's edge. They're given where they lie in the gap and both charges keep the carrier on the defect, and don't show that it glows. A width is at half height, for a Gaussian. It takes one vibration along the line for all those in the cell, and so is narrower than they would give wherever soft and stiff ones both take part. A cross-section is for direct capture by many phonons alone, into one final structure, and is the coefficient over √(3kT/m), with the density-of-states mass. It leaves out capture through excited or hydrogen-like states, other vibrations, Auger capture and light, so a real one can be far larger. The carrier is taken to be in its band, though many oxides trap holes by themselves. A host's atom between the sites, with an empty site beside it, has sometimes just swung aside by about 1 Å, with its bonds whole. A small v is a vacancy.", "notes_with_values_in_HSE06_unless_they_name_another_method": ["Some of these results are doubtful; see the notes after them."], "band_gap_eV": {"HSE06": 7.82, "DD-r²SCAN": 10.58, "HISS": 8.97, "r²SCAN": 6.61}, "level_above_valence_band_eV": {"HSE06": 0.55, "DD-r²SCAN": 2.25, "HISS": 1.12, "r²SCAN": -0.01}, "distance_between_the_minima_u½Å": {"HSE06": 2.61, "DD-r²SCAN": 2.95, "HISS": 2.76, "r²SCAN": 1.64}, "longest_move_of_an_atom_Å": {"HSE06": 0.18, "DD-r²SCAN": 0.19, "HISS": 0.16, "r²SCAN": 0.14}, "part_of_each_relaxation_energy_from_ions_beyond_the_cell_eV": 0.33, "states": [{"charge": 1, "net_spin_μB": 1, "structure_in_HSE06": "One K lies between the sites, with 7 O at 2.42 to 3.08 Å, 1 Ga at 2.93 Å and 3 Si at 3.01 to 3.09 Å. One Ga lies 0.49 Å from a 4-fold site of Si, with 4 O at 1.75 to 1.88 Å. Those two atoms are 2.93 Å apart.", "relaxation_is_a_rough_one_from_an_extended_curve_in": "HSE06 and r²SCAN", "relaxation_energy_eV": {"HSE06": 0.97, "DD-r²SCAN": 1.51, "HISS": 1.37, "r²SCAN": 0.52}, "phonon_energy_meV": {"HSE06": 31, "DD-r²SCAN": 32, "HISS": 34, "r²SCAN": 23}, "Huang_Rhys_factor": {"HSE06": 23.0, "DD-r²SCAN": 39.0, "HISS": 34.0, "r²SCAN": 11.0}}, {"charge": 0, "net_spin_μB": 0, "structure_in_HSE06": "One K lies between the sites, with 8 O at 2.37 to 3.11 Å, 1 Ga at 2.97 Å and 1 Si at 2.97 Å. One Ga lies 0.54 Å from a 4-fold site of Si, with 4 O at 1.76 to 1.85 Å. Those two atoms are 2.97 Å apart.", "relaxation_energy_eV": {"HSE06": 1.41, "DD-r²SCAN": 1.7, "HISS": 1.66, "r²SCAN": 0.66}, "phonon_energy_meV": {"HSE06": 38, "DD-r²SCAN": 39, "HISS": 41, "r²SCAN": 32}, "Huang_Rhys_factor": {"HSE06": 31.0, "DD-r²SCAN": 38.0, "HISS": 35.0, "r²SCAN": 13.0}}], "electron_capture": {"reaction": "Ga_Si–K_i(+1) + e⁻ → Ga_Si–K_i(0)", "centre": "attractive", "energy_released_eV": {"HSE06": 7.28, "DD-r²SCAN": 8.33, "HISS": 7.85, "r²SCAN": 6.62}, "barrier_rests_on_an_extended_curve_in": "r²SCAN", "barrier_on_the_curves_eV": {"HSE06": "over 2.5", "DD-r²SCAN": "over 2.5", "HISS": "over 2.5", "r²SCAN": "over 2.5"}, "Marcus's_barrier_eV": {"HSE06": "over 2.5", "DD-r²SCAN": "over 2.5", "HISS": "over 2.5", "r²SCAN": "over 2.5"}, "emitted_light_eV": {"HSE06": 5.87, "DD-r²SCAN": 6.63, "HISS": 6.19, "r²SCAN": 5.96}, "its_width_at_0_K_eV": {"HSE06": 0.68, "DD-r²SCAN": 0.7, "HISS": 0.71, "r²SCAN": 0.55}, "absorbed_light_that_frees_the_carrier_eV": {"DD-r²SCAN": 9.84}, "doubts_on_the_cross_section": "In HSE06 the capture releases over three times its relaxation energy, where one vibration gives far too little, and other routes usually take over. An attractive centre often captures much faster through its hydrogen-like states.", "direct_multiphonon_cross_section_at_300_K_cm²": {"HSE06": "under 1e-24", "DD-r²SCAN": "under 1e-24", "HISS": "under 1e-24", "r²SCAN": "under 1e-24"}, "in_HSE06": {"coupling_eV_per_u½Å": 0.0092, "coupling_taken_at": "Ga_Si–K_i(+1)", "Sommerfeld_factor_at_300_K": 25.0}}, "hole_capture": {"reaction": "Ga_Si–K_i(0) + h⁺ → Ga_Si–K_i(+1)", "centre": "neutral", "energy_released_eV": {"HSE06": 0.55, "DD-r²SCAN": 2.25, "HISS": 1.12, "r²SCAN": -0.01}, "barrier_rests_on_an_extended_curve_in": "HSE06, DD-r²SCAN, HISS and r²SCAN", "barrier_on_the_curves_eV": {"HSE06": 0.06, "HISS": 0.02}, "Marcus's_barrier_eV": {"HSE06": 0.09, "DD-r²SCAN": 0.06, "HISS": 0.03, "r²SCAN": 0.15}, "emitted_light_eV": {"DD-r²SCAN": 0.74}, "absorbed_light_that_frees_the_carrier_eV": {"HSE06": 1.96, "DD-r²SCAN": 3.95, "HISS": 2.78, "r²SCAN": 0.65}, "doubts_on_the_cross_section": "A value over 1.0e-14 cm² passes what s-wave scattering allows at 300 K, so it only shows that the capture is very fast.", "direct_multiphonon_cross_section_at_300_K_cm²": {"HSE06": 3.9e-15, "DD-r²SCAN": 2e-15, "HISS": 1.1e-14, "r²SCAN": 6.8e-17}, "its_range_among_the_hybrids_in_decades": 0.7, "in_HSE06": {"coupling_eV_per_u½Å": 0.025, "coupling_taken_at": "Ga_Si–K_i(+1)", "Sommerfeld_factor_at_300_K": 1.0, "coefficient_at_300_K_cm³_per_s": 2.2e-08, "cross_section_cm²": {"150 K": 4.8e-15, "450 K": 3.6e-15}, "its_activation_energy_near_300_K_eV": -0.01}}, "agreement_between_methods": {"the_level_lies": {"in the gap's lower half": "HSE06, DD-r²SCAN and HISS", "outside the gap": "r²SCAN"}, "the_lower_barrier_on_the_curves_is": {"the hole's": "HSE06, DD-r²SCAN, HISS and r²SCAN"}, "the_electron's_capture_is": {"inverted": "HSE06, DD-r²SCAN, HISS and r²SCAN"}, "the_hole's_capture_is": {"not inverted": "HSE06, HISS and r²SCAN", "inverted": "DD-r²SCAN"}, "range_of_λ_among_the_hybrids_as_percent_of_its_mean": 29}, "atoms_in_HSE06": {"orbital_that_takes_the_carrier": "By Löwdin's projections at x = 0.5 and one k-point, which can make like atoms differ, it has 59% on O4 (mostly p), 12% on O3 (mostly p), 11% on O8 (mostly p) and 5% on O10 (mostly p), and 4% on the half of the atoms that is furthest from the defect.", "bonds_and_near_distances_that_change_most_Å_from_+1_to_0": ["O4–Ga1 1.878 → 1.764", "O5–K1 2.702 → 2.812", "O4–Si1 1.684 → 1.583", "O6–K1 3.081 → 2.985", "O7–K1 3.199 → 3.111", "O3–K1 2.431 → 2.371"], "columns": "atom | place at x = 0, in Å from the defect's middle | move to x = 1, in Å | moments at x = 0 and 1, in μB | Bader charges likewise", "nearest_atoms": ["K1 | -0.83 -1.13 -0.41 | -0.07 0.09 0.01 | 0.00 0.00 | 0.84 0.84", "Ga1 | 0.83 1.13 0.41 | 0.14 -0.03 0.01 | 0.01 0.00 | 2.06 2.07", "O1 | 0.22 2.55 -0.41 | -0.03 -0.07 0.02 | 0.00 0.00 | -1.51 -1.54", "O2 | -0.30 0.38 1.60 | 0.02 0.00 -0.02 | 0.00 0.00 | -1.53 -1.55", "O3 | 1.39 -0.18 -0.72 | -0.11 -0.02 -0.13 | 0.08 0.00 | -1.50 -1.56", "O4 | 2.52 1.34 1.22 | 0.00 0.06 0.02 | 0.72 0.00 | -0.94 -1.52", "O5 | 0.91 -2.50 -1.96 | -0.02 -0.07 0.01 | 0.00 0.00 | -1.67 -1.68", "O6 | -2.77 0.87 0.90 | 0.00 0.00 0.01 | 0.00 0.00 | -1.68 -1.68", "O7 | -1.73 1.53 -1.95 | -0.03 -0.01 -0.01 | 0.00 0.00 | -1.68 -1.68", "Si1 | 3.34 0.38 2.32 | -0.05 0.12 -0.04 | 0.02 0.00 | 3.33 3.34", "O8 | 3.38 1.45 3.51 | 0.10 -0.08 0.12 | 0.10 0.00 | -1.60 -1.68", "O9 | -0.14 3.41 -2.84 | 0.00 -0.04 0.01 | 0.00 0.00 | -1.67 -1.68", "O10 | 4.69 0.05 1.55 | 0.03 0.05 0.08 | 0.03 0.00 | -1.65 -1.67"]}, "curves_in_HSE06": {"columns": "x | Q in u½Å | the cell's energy in eV above its own minimum, of Ga_Si–K_i(+1) | of Ga_Si–K_i(0). Brackets mark a point that the curve leaves out, as one charge's electrons are changing their state there or before it, and a dash one that wasn't obtained.", "points": ["-1.77 | -4.62 | 2.602 | 7.398", "-1.30 | -3.41 | 1.403 | 5.250", "-0.86 | -2.25 | 0.605 | 3.517", "-0.43 | -1.13 | 0.150 | 2.140", "0.00 | 0.00 | 0.000 | 1.078", "0.25 | 0.65 | 0.048 | 0.619", "0.50 | 1.31 | 0.183 | 0.281", "0.75 | 1.96 | 0.372 | 0.072", "1.00 | 2.61 | (0.554) | 0.000", "1.35 | 3.53 | (0.815) | 0.149", "1.70 | 4.44 | – | 0.611", "2.05 | 5.35 | – | 1.410", "2.40 | 6.29 | – | 2.610"]}, "host_crystal": {"primitive_cell_Å": ["4.9192 0.0000 0.0000", "-2.4596 4.2602 0.0000", "0.0000 0.0000 5.4160"], "supercell_matrix": [[-2, 1, 0], [-2, -3, 0], [2, 1, 2]], "nearest_image_Å": 13, "means_over_directions_in_r²SCAN": {"optical_permittivity": 2.4, "static_permittivity": 4.5, "mean_longitudinal_optical_phonon_meV": 124}, "masses_of_one_band_and_valley_in_HSE06": {"electron": {"density_of_states": 0.49, "harmonic_mean": 0.49}, "hole": {"density_of_states": 4.2, "harmonic_mean": 3.0}}}, "notes_on_the_results": {"notes_with_values_in_HSE06_unless_they_name_another_method": ["This Ga_Si–K_i(+1) lies 0.10 eV above the lowest that was found at that charge, and so is metastable. The level between the two charges' lowest states is at 0.65 eV from the valence band's edge.", "In HISS the carrier changes its orbital on the defect between the minima. The curves keep to one orbital, so barriers beyond that change are less sure.", "In r²SCAN the level lies outside the gap, so one of the two charges would give up its carrier to a band.", "A level that involves a strongly relaxed state can depend on the cell. "]}, "run_times": ["HSE06 relaxation and search for lower electronic states in our DFT code, 4 runs (145 atoms): 19 to 41 s each on one H100.", "HSE06 in our DFT code: both charges' relaxations, the points of both curves, and the searches for lower electronic states (145 atoms): 131 s on one H100.", "HSE06 relaxation of the perfect supercell, and band edges in the primitive cell, in our DFT code (144 atoms): 15 s on one H200.", "HSE06 electron–phonon couplings with the band edges in our DFT code (145 atoms): 129 s on one H100.", "DD-r²SCAN in our DFT code: both charges' relaxations, the points of both curves, and the searches for lower electronic states (145 atoms): 225 s on one H100.", "DD-r²SCAN relaxation of the perfect supercell, and band edges in the primitive cell, in our DFT code (144 atoms): 14 s on one H200.", "HISS in our DFT code: both charges' relaxations, the points of both curves, and the searches for lower electronic states (145 atoms): 193 s on one H100.", "HISS relaxation of the perfect supercell, and band edges in the primitive cell, in our DFT code (144 atoms): 24 s on one H200.", "r²SCAN in our DFT code: both charges' relaxations, the points of both curves, and the searches for lower electronic states (145 atoms): 614 s on 32 vCPUs (AMD EPYC 9755).", "r²SCAN relaxation of the perfect supercell, and band edges in the primitive cell, in our DFT code (144 atoms): 10 s on 32 vCPUs (AMD EPYC)."]}